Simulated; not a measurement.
{"formula": "ScMgGa", "space_group": "P6_3/mmc", "property": "relaxed structure and formation energy", "method": {"name": "r²SCAN", "program": "dft", "known_error": "On alloys and other crystals with few anions or none in our tests, it missed measured formation enthalpies by 0.05 eV per atom and volumes by 1.5% on average. Its competing phases and elements may have used any of our builds. Put on one zero, their energies agreed within 0.13 meV per atom in nine of ten, but about one magnetic run in fifty ended in another state."}, "notes": ["A learned potential took the relaxation's first steps, and DFT finished it. No distortion of lower symmetry was looked for, except any that an order of spins or orbitals brings, so the crystal may be unstable against one.", "The hull is built from a list of measured and predicted phases of these elements, in the same method. Most of those were relaxed by a learned potential and then loosely by DFT, which in a few left the potential's cell as it was.", "In our tests the cohesive energies of 22 transition metals missed by 0.4 eV per atom on average, and a compound carries its elements' errors in proportion.", "The states at the Fermi level are averaged over about 0.1 eV.", "The formation energy is relative to hcp Sc (ferromagnetic in r²SCAN, unlike the real metal; the moments lower that metal by about 40 meV per Sc atom), hcp Mg and α-Ga."], "values": {"formation_energy_eV_per_atom": -0.427, "energy_above_hull_meV_per_atom": 54, "cohesive_energy_eV_per_atom": 3.29, "band_gap_eV": 0.0, "states_at_fermi_level_per_eV_per_atom": 0.6, "unenhanced_sommerfeld_coefficient_mJ_per_K2_per_mol_of_atoms": 1.41, "density_g_per_cm3": 3.93, "volume_Å3_per_atom": 19.56, "magnetic_order": "none", "dimensions_of_bonding": 3, "is_polar": false, "nearest_neighbours_Å": {"Mg–Ga": 2.64, "Sc–Ga": 3.1}, "neighbours": {"Sc": "6 Ga at 3.10 Å, 6 Mg at 3.10 Å and 2 Sc at 3.24 Å", "Mg": "5 Ga (3 at 2.64 and 2 at 3.24 Å) and 6 Sc at 3.10 Å", "Ga": "5 Mg (3 at 2.64 and 2 at 3.24 Å) and 6 Sc at 3.10 Å"}, "lowest_mixture_of_other_formulas": [{"formula": "Sc2MgGa2", "space_group": "P4/mbm", "share_of_atoms": 0.833, "formation_energy_eV_per_atom": -0.57, "structure_is_from": "the Materials Project"}, {"formula": "Mg", "share_of_atoms": 0.167}], "energy_above_that_mixture_meV_per_atom": 47}, "structure": {"cell": {"a": 4.573, "c": 6.481}, "sites": [["Sc", "2a", 0, 0, 0], ["Mg", "2c", "1/3", "2/3", 0.25], ["Ga", "2d", "1/3", "2/3", 0.75]], "relaxed_in": "r²SCAN", "before_relaxation": {"source": "a calculated one from the Alexandria database", "space_group": "P6_3/mmc", "cell": {"a": 4.605, "c": 6.473}, "sites": [["Sc", "2a", 0, 0, 0], ["Mg", "2c", "1/3", "2/3", 0.25], ["Ga", "2d", "1/3", "2/3", 0.75]]}}, "notes_on_the_results": {"notes": ["The crystal lies 54 meV per atom above another structure of this formula, one from OQMD in space group P6_3/mmc too but with its atoms arranged differently. That structure has a formation energy of −0.482 eV per atom and 19.2 Å³ per atom, and is listed with 6 atoms in its primitive cell. On its own mesh of k-points, that structure's gap is zero in r²SCAN.", "No lower state came from starting with parallel or opposed spins."]}, "run_times": {"relaxation_and_ground_state": ["The learned potential PET-MAD, first guess at the structure, which DFT may not use (6 atoms): 11 s on 4 vCPUs (AMD EPYC).", "r²SCAN single point, 9 runs: from 6 s (6 atoms, 384 k-points, light settings) to 14 s (12 atoms, 192 k-points, spin-polarised, light settings) on 4 vCPUs (AMD EPYC), summing to 83 s.", "r²SCAN single point, 3 runs (12 atoms, spin-polarised, light settings): from 9 s to 11 s (both of those: 192 k-points) on 16 vCPUs (AMD EPYC), summing to 30 s.", "r²SCAN relaxation (6 atoms, 384 k-points, 5 steps): 14 s on 4 vCPUs (AMD EPYC).", "r²SCAN relaxation (6 atoms, 968 k-points, 4 steps): 7 s on 16 vCPUs (AMD EPYC).", "r²SCAN single point with band energies (6 atoms, 486 k-points, bands at 152 k-points): 11 s on 4 vCPUs (AMD EPYC).", "Together these used 18 vCPU-minutes."]}}